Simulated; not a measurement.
{"step": "TiF4* → TiF3* + F*", "covered_by": "N(CH3)2*, 5 in the cell, or 3.7 a nm²", "face": "C54-TiSi₂(111)", "about": "Part of a network of reactions for the thermal atomic layer deposition of TiSi2 on itself. The slab was cut from the crystal at rev-vdW-DF2's lattice (a = 4.805, b = 8.267, c = 8.541 Å), and is 6.9 Å thick, with its lowest 42% of atoms held and Si outermost. In rev-vdW-DF2 it had the lowest surface energy of 26 endings of 9 low-index faces that aren't polar, each in its smallest cell, at chemical potentials midway between those of the film's equilibria with its two neighbouring solids. In rev-vdW-DF2's tests of this slab with Cl, CO and an adatom, a finer k-mesh than the energies' moved an energy of adsorption by up to 0.01 eV (1.1%), a wider cell (where the site was the same) by 0.006 eV (0.5%), and more held layers by 0.04 eV (3.5%), where the percentages are of those energies' mean size. The film is taken to be this form of the crystal, though it may grow in another, or be amorphous.", "method": "Plane-wave PAW DFT in our DFT code. rev-vdW-DF2 made the structures and vibrations, from starts that learned potentials proposed, and r²SCAN+rVV10, optB88-vdW and RPBE are single points on those structures. optB88-vdW is close kin to rev-vdW-DF2, so their agreement shows little. RPBE has no dispersion, so it binds large fragments too weakly, to the slab and to each other. A star marks what is adsorbed. Energies are electronic, with no zero-point energy unless they say so. PET-MAD ran with D3 dispersion. The slab is Ti24Si48, with its lowest 30 atoms held, in a cell of 1.36 nm² by 25 Å, with a dipole correction. Its k-mesh is 2×2 shifted for structures and 3×3 for energies, which are extrapolated from a Gaussian smearing of 0.2 eV. Each energy had a search for lower electronic states. rev-vdW-DF2's also tested for a magnet, and the other methods have spin only where it found one. In a bond or a structure the slab's atoms are marked (s) and the layer's (l), and z is from the slab's highest atom under the layer alone. Atoms count as bonded within 1.22 times the sum of their covalent radii plus 0.1 Å, and hollows of different stacking aren't told apart. Wavenumbers are with the slab held still, so by the reduced mass the stretch of a bond to one of its atoms is too low, by up to about half where that atom is much the lighter. The layer is held still too, so the stretch of a heavy atom's bond to one of its light atoms can be several times too low. The layer's copies are spectators, and whatever the equation names is added to them. Every structure has that same count, which stay whole on the slab but are arranged anew, and its energy is taken against the layer alone, as its own search arranged it, which needn't be the lowest way. What is added can squeeze the spectators into the rest of a small cell, which can cost more than on a wide face at this coverage. Only a metal atom that is added, bare or in a complex, may bond to spectators, and not if one of its ligands is their like. Any other bond to one counts as another species, and so as another step. Whether such a layer would form, or last at a process's temperature, isn't tested here. Each reactant and product is at its lowest found, in a cell of its own with the whole layer. But TiF4* was sought by landing the free molecule, so a lower form may lie behind a barrier. A path may pass through such a form, and the values still count from the given one.", "the_layer_alone_in_rev-vdW-DF2": {"copies_by_their_bonds": {"N to 1 Si and 1 Ti": 3, "N to 1 Si": 2}}, "search": "The learned potential PET-MAD began 18 scans and 40 guesses with the bonds half made, tried tops in 64 further arrangements of the spectators, and refined the lowest. DFT tried 2 of its lowest paths, and a lower one may exist. Moves between sites, of the spectators too, are taken to be faster than the step.", "known_errors": ["Against 15 barriers of small molecules on Ru, Rh, Ir and NiAl, derived from measurements (three are those of functionals that match molecular beams, one of them RPBE), the mean absolute error was 0.41 eV (46% of the mean size) in rev-vdW-DF2, 0.50 (55%) in r²SCAN+rVV10, 0.35 (39%) in optB88-vdW and 0.16 (18%) in RPBE. On average rev-vdW-DF2 put the 7 from the gas 0.56 eV (77%) too low, the 5 splittings on the surface 0.29 eV (31%) too low and the 3 recombinations 0.28 eV (22%) too high. In rev-vdW-DF2, 29 differences between them of over 0.2 eV (0.87 on average) were 58% off, and 86% had the right sign. So rev-vdW-DF2 missed our pass mark (0.2 eV and 25%, with differences under 50% off and 85% right in sign). RPBE met it. Trends between faces are barely tested. No measured case had a halogen, a precursor or a large ligand, or was on Mo or a silicide.", "In all 26 whole reactions that were checked against tabulated enthalpies (of metal halides, carbonyls and RuO₄), all four methods put the way from the gaseous precursor to the film too far uphill, by a mean 1.6 to 1.9 eV a molecule (47% to 57% of the mean size). Their spread doesn't show this error, and how it's shared among the steps is unknown.", "That check is of clean faces. Among spectators only two values were checked, water's binding among O on Ru and CO's barrier to burning among O on Rh (with 0.44 of a layer, against the measured 0.5), and the mean absolute error was 0.18 eV (20% of the mean size) in rev-vdW-DF2, 0.33 (37%) in r²SCAN+rVV10, 0.18 (21%) in optB88-vdW and 0.27 (30%) in RPBE. These are too few for a pass.", "A lower arrangement may exist. A fragment that is no step's reactant has seldom had such a start.", "Of 161 random states and tops on covered faces, a search twice as long from another seed found one lower by over 0.1 eV for 29 (18%), by 1.12 eV at most, and only a higher one for 25. It found one for 1 of the 2 that had none.", "In 14 random cases with no spin in the narrower cells, VASP's r²SCAN+rVV10 gave the saddles' heights over their two ends within 0.008 eV of this program's on average (1.0% of their mean size), and 0.04 eV at worst."], "outcome": "The top is a saddle that was converged on DFT's forces, with a negative curvature along its mode. DFT relaxations from its two sides gave the structures before and after it. Those could stop at 0.05 eV/Å, so either may be a shelf and no true minimum.", "top_above_the_reactants_eV": {"covered": {"rev-vdW-DF2": 0.39, "r²SCAN+rVV10": 0.2, "optB88-vdW": 0.32, "RPBE": 1.47, "range": "1.27 eV, 213% of their mean size (0.19 eV without RPBE)"}, "clean": {"rev-vdW-DF2": 0.17, "r²SCAN+rVV10": 0.16, "optB88-vdW": 0.12, "RPBE": 0.58}}, "top_above_the_free_molecule_eV": {"covered": {"rev-vdW-DF2": 0.03, "r²SCAN+rVV10": -0.19, "optB88-vdW": -0.19, "RPBE": 1.49, "range": "1.68 eV, 354% of their mean size (0.22 eV without RPBE)", "signs": "differ, but only by RPBE's"}, "clean": {"rev-vdW-DF2": -0.05, "r²SCAN+rVV10": -0.12, "optB88-vdW": -0.19, "RPBE": 0.68}}, "rise_of_the_top_from_the_clean_face_eV": {"rev-vdW-DF2": 0.08, "r²SCAN+rVV10": -0.08, "optB88-vdW": 0.0, "RPBE": 0.82, "range": "0.90 eV, 367% of their mean size (0.16 eV without RPBE)", "signs": "differ"}, "entrance": "PET-MAD pressed the molecule through the layer onto the slab and lifted it off in several ways, and DFT relaxed only the highest point of the lowest one or two, with the height of its centre held and springs that keep its bonds from stretching far, which can raise it. A point whose layer then moved by over 0.8 Å is passed over, so the easiest way in may be lower. It lay 3.1 Å from the slab, and at 0.00 eV against the free molecule in rev-vdW-DF2. So no clear barrier over the gas was seen, but the potential may hide one further in. The layer moved by up to 0.3 Å in that relaxation, so a point further in may lie higher.", "rates": {"about": "By transition-state theory, at kT/h over the highest in free energy of the top and the two sides, with no tunnelling, diffusion or count of equivalent paths. Where two fragments meet, a constant is per site, and is to be multiplied by both coverages. The adsorbate's atoms vibrate harmonically on a rigid slab, with imaginary modes and those under 50 cm⁻¹ raised to that, which understates the entropy of what is loosely bound. They leave out the layer's own vibrations and the entropy of its arrangements. The products apart have no energy here, so no rise to them is counted.", "°C": [200, 300, 400], "forward": {"rev-vdW-DF2_zero_point_change_to_the_top_eV": 0.01, "rev-vdW-DF2_prefactor_over_the_top_at_300_°C_per_s": "1.6e+10", "log10_rate_constant_per_s": {"rev-vdW-DF2": [5.9, 6.6, 7.2], "r²SCAN+rVV10": [7.9, 8.3, 8.6], "optB88-vdW": [6.8, 7.3, 7.7], "RPBE": [-5.6, -2.8, -0.9], "range": [13.5, 11.1, 9.5], "range_without_RPBE": [2.0, 1.7, 1.4]}}, "from_the_gas": {"about": "Of an ideal gas that is trapped at every collision, and then either leaves or takes this step, on 15 sites a nm². It assumes a free way to where the path begins, which may be a ready hole in the layer, so the real chance may be orders of magnitude lower.", "collisions_per_site_and_s_at_10_Pa": [7300.0, 6600.0, 6100.0], "log10_chance_per_collision_if_the_way_in_is_free": {"rev-vdW-DF2": [-5.2, -5.0, -4.8], "r²SCAN+rVV10": [-2.8, -3.0, -3.1], "optB88-vdW": [-2.8, -3.0, -3.1], "RPBE": [-20.8, -17.8, -15.7], "range": [18.0, 14.8, 12.6], "range_without_RPBE": [2.4, 2.0, 1.7]}}}, "in_rev-vdW-DF2": {"apart": {"TiF4*": "it lies clear of the slab"}, "along_the_path": {"before": {"eV_against_the_top_on_the_structures_mesh": -0.06, "parting_Ti1–F5_Å": 2.35, "bonded": "Ti to 1 Si and 1 Ti; F to 1 Si; Ti to a spectator's N"}, "top": {"eV_against_the_top_on_the_structures_mesh": 0.0, "parting_Ti1–F5_Å": 3.04, "bonded": "Ti to 1 Si and 1 Ti; F to 1 Si; Ti to a spectator's N"}, "after": {"eV_against_the_top_on_the_structures_mesh": -0.08, "parting_Ti1–F5_Å": 3.65, "bonded": "Ti to 2 Si and 1 Ti; F to 1 Si; Ti to a spectator's N"}}, "at_the_top": {"bonds_to_the_slab_Å": {"Ti1–Si(s)": [2.8], "Ti1–Ti(s)": [3.22], "F5–Si(s)": [1.67]}, "own_bonds_Å": {"Ti1–F2": 1.79, "Ti1–F3": 1.82, "Ti1–F4": 1.8}, "bader_charge_e": -0.83, "bader_charges_e": {"Ti1": 2.01, "F2": -0.65, "F3": -0.68, "F4": -0.62, "F5": -0.89}, "work_function_eV": {"the_layer_alone": 3.29, "with_it": 4.0}, "wavenumbers_cm-1": "46 78 87 119 126 148 167 214 231 234 274 540 603 623 666", "to_the_nearest_spectators_Å": ["Ti1–N(l) 2.26", "F2–H(l) 2.26", "F3–H(l) 2.55"], "structure_Å": "Ti1 0.00 0.00 1.68; F2 -1.77 -0.22 1.90; F3 -0.06 1.82 1.82; F4 0.84 -0.20 3.26; F5 3.02 0.29 1.58; Ti(s) 1.18 -0.31 -1.29; Si(s) -0.18 -2.16 -0.10; Si(s) 2.74 1.11 0.15; N(l) 0.10 -2.26 1.71; H(l) -3.63 -1.48 2.12; H(l) -0.67 3.92 3.12"}}, "doubts": ["Some of these results are doubtful; see the notes after them."], "notes_on_the_results": {"doubts": ["On a rigid slab the saddle has no imaginary mode, so its lowest one is left out of the rates.", "The top, with the layer, moves an atom of the slab by about 1.05 Å, so it doesn't simply lie on the face as that was cut."]}, "run_times": ["a search for a fragment's layers with the learned potential PET-MAD (180 atoms): 5,243 s on 16 vCPUs (AMD EPYC).", "anneals by molecular dynamics, and relaxations with a learned potential, and not DFT (117 atoms): 127 s on one shared H100.", "relaxations with a learned potential, and not DFT (117 atoms): 2 s on one shared H100.", "rev-vdW-DF2 relaxation of a slab in our DFT code, 5 runs (117 atoms): 136 to 407 s each on 16 vCPUs (AMD EPYC, Intel Xeon).", "rev-vdW-DF2 single point on a slab in our DFT code, with a search for lower electronic states, 3 runs (117 to 122 atoms): 78 to 303 s each on 16 vCPUs (AMD EPYC, Intel Xeon).", "a search for a fragment's poses with the learned potential PET-MAD (77 atoms): 399 s on 16 vCPUs (AMD EPYC).", "a search for a step's saddles with the learned potential PET-MAD, 2 runs (77 to 122 atoms): 1,630 to 1,750 s each on 16 vCPUs (AMD EPYC, Intel Xeon).", "a search for a fragment's poses among spectators with the learned potential PET-MAD (122 atoms): 1,786 s on 16 vCPUs (Intel Xeon).", "rev-vdW-DF2 search for a saddle and its ends in our DFT code, with the learned potential PET-MAD choosing the steps (122 atoms): 470 s on 16 vCPUs (AMD EPYC).", "r²SCAN+rVV10 single point on a slab in our DFT code, with a search for lower electronic states, 2 runs (117 to 122 atoms): 179 to 520 s each on 16 vCPUs (AMD EPYC, Intel Xeon).", "optB88-vdW single point on a slab in our DFT code, with a search for lower electronic states, 2 runs (117 to 122 atoms): 63 to 84 s each on 16 vCPUs (AMD EPYC).", "RPBE single point on a slab in our DFT code, with a search for lower electronic states, 2 runs (117 to 122 atoms): 36 to 45 s each on 16 vCPUs (AMD EPYC).", "rev-vdW-DF2 force constants of an adsorbate by finite differences in our DFT code (122 atoms): 745 s on 16 vCPUs (Intel Xeon)."]}